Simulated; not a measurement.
{"formula": "NaGa2Br3", "space_group": "I4/mmm", "property": "refractive index and optical absorption", "method": {"name": "r²SCAN+rVV10 by independent particles, moved to HSE06's gap, without excitons, local fields, phonons or spin–orbit coupling", "program": "dft", "known_error": "In our tests on 54 crystals with direct gaps over 1.2 eV, it missed the refractive index measured below the gap by 3% on average, while Abbe numbers were about a quarter too high, and absorption near the edge was often only half the measured."}, "notes": ["The onsets share the error of HSE06's gap. In our tests on 31 oxides and halides of Zn, Cd, Ga, In, Ge, Sn or Sb, HSE06's gap was nearly always narrower than the measured one, by 0.55 eV on average.", "Coordinates of k are in the reciprocal axes of the conventional cell.", "The remaining notes are on the crystal's structure and ground state.", "The gap of a halide in r²SCAN+rVV10 is typically 25 to 35% too narrow, by our tests."], "structure": {"cell": {"a": 4.32, "c": 18.42}, "sites": [["Na", "2a", 0, 0, 0], ["Ga", "4e", 0, 0, 0.3361], ["Br", "2b", 0, 0, 0.5], ["Br", "4e", 0, 0, 0.1559]], "relaxed_in": "r²SCAN+rVV10", "starting_structure": "a calculated one from the Alexandria database"}, "values": {"refractive_index_at_long_wavelengths": 2.27, "electronic_permittivity": 5.18, "refractive_index_at_589_nm": 2.49, "refractive_index_at_589_nm_by_polarisation": {"across c": 2.57, "along c": 2.34}, "birefringence_at_long_wavelengths": 0.133, "birefringence_at_589_nm": 0.222, "abbe_number": null, "onset_of_direct_absorption_at_1_per_μm_eV": 2.39, "onset_above_band_gap_eV": 0.01, "onset_of_direct_absorption_at_10_per_μm_eV": 3.04, "direct_absorption_at_589_nm_per_μm": 0, "efficiency_of_an_ideal_solar_cell_0.5_μm_thick_by_direct_absorption_percent": 14.5}, "ground_state": {"method": "r²SCAN+rVV10", "program": "dft", "energy_above_hull_meV_per_atom": 147, "magnetic_order": "none"}, "notes_on_the_results": {"notes": ["Every transition is moved up by 0.41 eV, which makes the least direct gap 2.38 eV, as in HSE06. That is also its band gap.", "The transition across r²SCAN+rVV10's least direct gap, at the zone-boundary point k = (0.5, 0, 0.5), is allowed: its Kane energy 2|p|²/m is 1.76 eV, as a mean over polarisations (2.4 across c and 0.58 along c).", "The polarisations' onsets lie close together: their spread, from where one reaches 1 per μm to where all do, is 0.07 eV.", "Up to 9 eV, the mean ε₂, smoothed by 0.1 eV, has a peak of 7.5 at 4.6 eV.", "The mean index rises by 0.2209 from 656 to 486 nm, for an Abbe number of 6.8, which doesn't count, since the crystal absorbs at or near those wavelengths.", "Sunlight (AM1.5G) offers 7.8 mA/cm² above the band gap of 2.38 eV, of which a film 500 nm thick on a mirror, with no reflection at its front, absorbs 7.6. With only the radiative loss of a perfect absorber with that gap, a film's efficiency would be 14.5%."]}, "run_times": {"this_property": ["HSE06 single point with band energies (6 atoms, 64 k-points, bands at 1 k-point): 8 s on 16 vCPUs (Intel Xeon).", "r²SCAN+rVV10 single point with independent-particle optics (6 atoms, 100 k-points, 50-point k-mesh for the optics, 59 bands, k·p interpolation between the k-points): 34 s on 4 vCPUs (Intel Xeon).", "r²SCAN+rVV10 single point with independent-particle optics (6 atoms, 100 k-points, 1 k-point for the optics, 12 empty bands): 19 s on 4 vCPUs (Intel Xeon).", "Together these used 5.7 vCPU-minutes."]}}